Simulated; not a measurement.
{"formula": "TlCd2InBr6", "space_group": "C2/c", "property": "Bader charges", "method": {"name": "r²SCAN+rVV10, with Bader's analysis of the density", "program": "our DFT code", "known_error": "In our tests on over 100 crystals, our DFT code's and VASP's mean charges of an element differed by 0.01 e in the median, and by about 0.3 e at most, in perchlorates, where our DFT code's match a calculation with all the electrons."}, "notes": ["A Bader charge is not an oxidation state: in a salt it's usually smaller, and in an alloy it also counts how the atoms share the space.", "Our own script averages the atoms' charges, and gives any maximum of the density on a bond between two like atoms of a non-metal or metalloid to those atoms.", "The values leave out spin–orbit coupling.", "The remaining notes are on the crystal's structure and ground state.", "Without spin–orbit coupling, the gap in r²SCAN+rVV10 of a halide of Tl or Pb is typically about 10% too narrow."], "caution": "The crystal's structure or ground state is in some doubt; see the notes after the results.", "values": {"mean_charges_e": {"Tl": 0.7, "Cd": 1.06, "In": 0.74, "Br": -0.59}, "mean_basin_volumes_Å3": {"Tl": 31.8, "Cd": 19.4, "In": 28.5, "Br": 36.5}}, "structure": {"cell": {"a": 14.908, "b": 11.611, "c": 7.54, "beta": 99.29}, "sites": [["Tl", "4e", 0, 0.169, 0.25], ["Cd", "8f", 0.2302, 0.1122, 0.6658], ["In", "4e", 0, 0.5321, 0.25], ["Br", "8f", 0.1315, 0.3553, 0.079], ["Br", "8f", 0.1345, 0.0366, -0.0526], ["Br", "8f", 0.1495, 0.3153, 0.582]], "relaxed_in": "r²SCAN+rVV10", "starting_structure": "a calculated one from the Alexandria database"}, "ground_state": {"method": "r²SCAN+rVV10", "program": "our DFT code", "energy_above_hull_meV_per_atom": 80, "magnetic_order": "none"}, "notes_on_the_results": {"notes": ["The remaining notes are on the crystal's structure and ground state.", "The crystal's relaxation moved far from the starting structure."]}, "run_times": {"this_property": ["Our DFT code, r²SCAN+rVV10 single point with Bader charges (20 atoms, 75 k-points): 40 s on 16 vCPUs (Intel Xeon)."]}}